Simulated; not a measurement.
{"subject": "InGaZnO₄ with Lu on 11.1% of the Ga sites (1.4×10²¹ cm⁻³)", "series": ["Dopants on 11.1% of the Ga sites of InGaZnO₄ (1.4×10²¹ cm⁻³)", "Lu on Ga in InGaZnO₄"], "host": {"name": "InGaZnO₄", "space_group": "R3m", "conventional_vectors_ang": {"a": [-1.655, 2.867, 0.0], "b": [3.311, 0.0, 0.0], "c": [0.0, 0.0, -25.765]}, "about": "Its lattice was relaxed beforehand in our DFT code, with r²SCAN. It's a crystal with its Ga and Zn in separate layers. Real IGZO has those mixed, and in transistors is mostly amorphous.", "conduction_edge_at": "Γ", "valence_edge_at": "0.33 of the way from Γ to Z"}, "cell": {"about": "One neutral dopant in a periodic cell with the undoped lattice, so the dopants form an ordered array, all of them substitutional, with no pairs, clusters or compensating defects. It doesn't show whether so much can be dissolved, or how much of it would be active in a real sample. In particular, one neutral dopant can't form a negative DX centre by taking another's electron.", "formula": "Zn9In9Ga8O36Lu", "nearest_dopants_apart_ang": 9.9, "vectors_ang": [[-4.966, 8.601, 0.0], [9.932, 0.0, 0.0], [4.966, -0.956, -8.588]]}, "structure": {"method": "r²SCAN in VASP 6.6.1 (our patched build), on a k-mesh of 3×3×3, through Γ, with our own optimiser. PBEsol first relaxed 6 starts with no symmetry in a cell of 63 atoms: the dopant on its site, with its neighbours moved out or in, with a bond broken in either of two ways, and shaken. r²SCAN then relaxed the lowest few there, each with the symmetry that it nearly had, and the best once more with no symmetry and a bond stretched. A form with less symmetry is taken only if it's lower by about 0.03 eV. In r²SCAN, a dopant whose valence differs from the replaced atom's began with a moment, and unless one is given lost it, or was lower without it. A hybrid's own relaxation, which wasn't run, might trap a carrier that this leaves free.", "site": "Ga site, beside 5 O", "point_group": "m", "dopant's_move_ang": 0.04, "bonds_ang": ["O 2.059", "O 2.061", "O 2.061", "O 2.126", "O 2.144"], "the_replaced_atom's_bonds_ang": ["O 1.911", "O 1.911", "O 1.911", "O 1.954", "O 1.971"], "atoms_near_the_dopant_ang": ["Lu 0.000 0.000 0.000", "O 0.000 -2.059 0.012", "O -1.784 1.031 0.010", "O 1.784 1.031 0.010", "O 0.000 -0.002 2.126", "O 0.000 -0.002 -2.144", "Zn -1.691 0.979 -2.526", "Zn 1.691 0.979 -2.526", "Zn 0.000 -1.957 -2.535", "Ga 1.671 -2.902 0.044", "Ga -1.672 -2.902 0.044", "Ga 3.351 0.004 0.048", "Ga -3.351 0.004 0.048", "Ga -1.677 2.902 0.043", "Ga 1.677 2.902 0.043", "In -1.659 0.961 3.109", "In 1.659 0.961 3.109", "In 0.000 -1.920 3.125", "O 3.307 -1.909 0.026", "O -3.307 -1.909 0.026", "O 0.000 3.819 0.012", "O 3.318 -0.009 -1.938", "O -3.318 -0.009 -1.938", "O 1.664 -2.877 -1.934", "O -1.664 -2.877 -1.934", "O -1.658 2.883 -1.940", "O 1.658 2.883 -1.940", "O 1.655 -2.858 2.002", "O -1.655 -2.858 2.002", "O -1.641 2.870 1.998", "O 1.641 2.870 1.998", "O 3.313 -0.001 2.004", "O -3.313 -0.001 2.004"], "notes": ["This cell's shape keeps only a mirror of the crystal's symmetry."]}, "lattice_strain": {"method": "r²SCAN in VASP 6.6.1 (our patched build): the doped cell's stress, less the undoped cell's and corrected for the plane waves' cutoff and the forces left on its atoms, over the host's stiffness. This is the strain that would free the cell, to first order, averaged over the dopant's orientations. It includes the free carriers' own effect. The bands below are at the undoped lattice, and the gap's further change is the undoped host's under this strain, in r²SCAN.", "known_error": "Against measured lattices, for 17 dopants in Si, Ge, diamond, GaAs, GaSb and two oxides, the median error in the strain over the dopants' density was 0.25 Å³, or 9%, with every sign right, which passed our check. In those oxides, Nb's in SrTiO₃ was 1% too large, and Sn's in In₂O₃ 37% too small. It has no layered host.", "mean_linear_strain_percent": 0.464, "by_axis_percent": {"across c": 0.45, "along c": 0.49}, "linear_strain_over_the_dopants'_density_ang3": 3.4, "gap's_further_change_eV": -0.054}, "bands": {"method": "Each method is a self-consistent run in VASP 6.6.1 (our patched build) on the structure above, with a Gaussian smearing of 0.08 eV and no spin–orbit coupling. Our own script unfolds its orbitals by projecting them on the host's Bloch states. A doped cell's band edge is where most of the weight of the host's edge state has gone, so the dopant's own states may lie in the gap beyond it. Where the dopant splits degenerate states, an edge or valley is the mean of those that fold onto one k-point of the cell. Changes are from the same cell with no dopant, and an edge's own shift is against the mean potential at the cores of the host's atoms beyond the dopant's neighbours. A share on an atom is that of the weight within all the atoms' spheres. Carriers count as free where over half of their orbital (or 35%, if that gives a whole number of them) lies on the host's few states nearest the edge, or nearly all on its nearest dozen, and the edge itself holds some. Two filled orbitals that share one such state evenly count as one. The plane waves reach 430 eV, with the PAW files Ga_d_GW, In_d_GW, Lu_3, O_GW and Zn_GW. The array folds host states near the conduction edge onto each other, and the dopant's self-consistent potential mixes them. The scattering potential is the root-mean-square matrix element between those that first become nearly level, about 1.51 eV from the edge and 0.73 Å⁻¹ apart, times the cell's volume. Where a second band is nearly level at the same wavevector, the mean includes the element with it too, which may be zero by symmetry. In the Born approximation the rate of scattering between them goes as its square. It isn't a mobility, and says nothing of scattering between other states. It's left out where the dopant mixes them strongly with further levels.", "known_error": "For 11 isovalent dopants in tetrahedral hosts and In₂O₃, HSE06's change of gap, with the lattice free, always had the measured sign, and a median error of 0.02 eV, or 18% (15 to 34% in the meta-GGAs). It missed our check on the differences between one host's dopants. In our tests on F in ZnO and Al in Si, a cutoff of 620 eV with finer grids moved the meta-GGAs' change of gap, Fermi level and mass by at most 1%. For Al in 54 atoms of Si, a finer k-mesh moved HSE06's by 3%, 1% and under 1%. The array's shape matters. For 147 dopants in two shapes of cell, scaled to one concentration, r²SCAN's change of gap differed by a median of 0.012 eV (28% of it), and for one in ten by over 0.04 eV, or more than its own size. ", "HSE06, a screened hybrid": {"k_mesh": "2×2×2, shifted off Γ", "spin": "It was run without spin.", "outcome": "It gives no free carriers.", "undoped_gap_eV": 2.995, "gap_change_eV": 0.1, "conduction_edge": {"shift_eV": 0.11, "weight_kept_percent": 97, "on_the_dopant_percent": 1.5}, "valence_edge": {"shift_eV": 0.01, "weight_kept_percent": 98, "on_the_dopant_percent": 0.3}, "gap_between_the_cell's_filled_and_empty_bands_at_the_k_points_run_eV": 3.094, "conduction_band_at_the_level_that_one_electron_for_each_dopant_would_reach": {"slope_over_the_undoped_band's": 1.0, "with_only_the_seven_nearest_put_down_to_the_array": 0.99, "with_the_array's_own_slowing": 0.98, "weight_kept_percent": 97, "on_the_dopant_percent": 1.1, "mostly_in_its_shell": "s", "on_the_replaced_atom_when_undoped_percent": 1.8}, "scattering_potential_for_electrons_eV_ang3": 46.0}, "r²SCAN, a meta-GGA": {"k_mesh": "5×5×5, through Γ", "spin": "It was run without spin.", "outcome": "It gives no free carriers.", "undoped_gap_eV": 1.749, "gap_change_eV": 0.103, "conduction_edge": {"shift_eV": 0.114, "weight_kept_percent": 96, "on_the_dopant_percent": 1.5}, "valence_edge": {"shift_eV": 0.011, "weight_kept_percent": 98, "on_the_dopant_percent": 0.3}, "gap_between_the_cell's_filled_and_empty_bands_at_the_k_points_run_eV": 1.851, "conduction_band_at_the_level_that_one_electron_for_each_dopant_would_reach": {"slope_over_the_undoped_band's": 1.0, "with_only_the_seven_nearest_put_down_to_the_array": 0.99, "with_the_array's_own_slowing": 0.98, "weight_kept_percent": 97, "on_the_dopant_percent": 1.1, "mostly_in_its_shell": "s", "on_the_replaced_atom_when_undoped_percent": 1.8}, "scattering_potential_for_electrons_eV_ang3": 48.0}, "TASK, a meta-GGA made for band gaps": {"k_mesh": "5×5×5, through Γ", "spin": "It was run without spin.", "outcome": "It gives no free carriers.", "undoped_gap_eV": 2.672, "gap_change_eV": 0.108, "conduction_edge": {"shift_eV": 0.119, "weight_kept_percent": 96, "on_the_dopant_percent": 1.3}, "valence_edge": {"shift_eV": 0.011, "weight_kept_percent": 98, "on_the_dopant_percent": 0.3}, "gap_between_the_cell's_filled_and_empty_bands_at_the_k_points_run_eV": 2.779, "conduction_band_at_the_level_that_one_electron_for_each_dopant_would_reach": {"slope_over_the_undoped_band's": 1.0, "with_only_the_seven_nearest_put_down_to_the_array": 0.99, "with_the_array's_own_slowing": 0.98, "weight_kept_percent": 97, "on_the_dopant_percent": 1.0, "mostly_in_its_shell": "s", "on_the_replaced_atom_when_undoped_percent": 2.1}, "scattering_potential_for_electrons_eV_ang3": 54.0}, "LAK, a meta-GGA made for gaps and bonding": {"k_mesh": "5×5×5, through Γ", "spin": "It was run without spin.", "outcome": "It gives no free carriers.", "undoped_gap_eV": 1.981, "gap_change_eV": 0.1, "conduction_edge": {"shift_eV": 0.111, "weight_kept_percent": 97, "on_the_dopant_percent": 1.6}, "valence_edge": {"shift_eV": 0.011, "weight_kept_percent": 98, "on_the_dopant_percent": 0.3}, "gap_between_the_cell's_filled_and_empty_bands_at_the_k_points_run_eV": 2.081, "conduction_band_at_the_level_that_one_electron_for_each_dopant_would_reach": {"slope_over_the_undoped_band's": 1.0, "with_only_the_seven_nearest_put_down_to_the_array": 0.99, "with_the_array's_own_slowing": 0.98, "weight_kept_percent": 97, "on_the_dopant_percent": 1.1, "mostly_in_its_shell": "s", "on_the_replaced_atom_when_undoped_percent": 1.9}, "scattering_potential_for_electrons_eV_ang3": 45.0}, "agreement": "The methods agree on the number of free carriers. At the undoped lattice the gap widens in HSE06, r²SCAN, TASK and LAK."}, "run_times": ["PBEsol relaxation of a doped cell in VASP, 6 runs (63 atoms): 254 to 552 s each on 8 vCPUs (AMD EPYC).", "r²SCAN relaxation of a doped cell in VASP, 2 runs (63 atoms): 2,075 to 6,619 s each on 32 vCPUs (AMD EPYC).", "r²SCAN stress of the doped cell in VASP (63 atoms): 3,447 s on 32 vCPUs (Intel Xeon).", "r²SCAN stress of the undoped cell in VASP (63 atoms): 3,792 s on 32 vCPUs (AMD EPYC).", "r²SCAN bands of the doped cell in VASP (63 atoms): 2,056 s on 32 vCPUs (AMD EPYC).", "r²SCAN bands of the undoped cell in VASP (63 atoms): 2,263 s on 32 vCPUs (AMD EPYC).", "TASK bands of the doped cell in VASP (63 atoms): 4,725 s on 32 vCPUs (AMD EPYC).", "TASK bands of the undoped cell in VASP (63 atoms): 4,301 s on 32 vCPUs (AMD EPYC).", "LAK bands of the doped cell in VASP (63 atoms): 2,713 s on 32 vCPUs (AMD EPYC).", "LAK bands of the undoped cell in VASP (63 atoms): 1,437 s on 32 vCPUs (Intel Xeon).", "HSE06 bands of the doped cell in VASP (63 atoms): 5,601 s on 32 vCPUs (Intel Xeon).", "HSE06 bands of the undoped cell in VASP (63 atoms): 5,249 s on 32 vCPUs (AMD EPYC)."]}